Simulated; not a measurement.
{"formula": "CrSO4·5H2O", "space_group": "P-1", "property": "infrared spectrum", "method": {"name": "r²SCAN+U+rVV10 (U = 1 eV on Cr), from the harmonic vibrations at Γ and the Born charges, with those charges from Berry phases, and with the electronic permittivity in HSE06", "program": "dft", "known_error": "In our tests of r²SCAN on 200 measured infrared and Raman lines of 41 crystals, half of the frequencies were within 1.6% and nine in ten within 7%, soft ones worst, but no intensity was compared with a measurement; none of those tests was on a magnet."}, "notes": ["In our tests HSE06's electronic permittivity was 5% below the measured one in MnO, and 7 to 25% below PBEsol+U's in four oxides.", "By symmetry, the optical modes are 60Ag, seen in Raman spectra alone; and 63Au, seen in infrared spectra alone.", "Only a few kinds of bond are examined in naming a mode's motion, so it may also stretch others.", "The lines are at their harmonic, transverse frequencies. Stability away from Γ wasn't calculated. Intensities are areas, averaged over directions and for a mole of the formula as it's written. A relative one has the largest as 100, and is null where symmetry forbids the line. Only the main shares of the kinetic energy are given.", "Harmonic stretches of bonds to H lie several per cent above the real ones.", "The remaining notes are on the crystal's structure and ground state.", "In our tests on oxides, the gap in r²SCAN with a U missed measured ones by 0.5 eV on average, and was about as often too wide as too narrow.", "r²SCAN+U+rVV10 can choose the wrong magnetic order, or give one to a crystal that really has none."], "caution": "The crystal's structure or ground state is in some doubt; see the notes after the results.", "structure": {"cell": {"a": 6.025, "b": 6.084, "c": 10.613, "alpha": 77.09, "beta": 82.73, "gamma": 72.21}, "sites": [["Cr", "1a", 0, 0, 0], ["Cr", "1g", 0, 0.5, 0.5], ["H", "2i", 0.0968, 0.1746, 0.7076], ["H", "2i", 0.117, 0.3173, 0.1008], ["H", "2i", 0.1608, 0.6291, 0.8777], ["H", "2i", 0.2285, 0.7966, 0.5145], ["H", "2i", 0.2484, 0.6147, 0.6481], ["H", "2i", 0.2905, 0.9039, 0.3051], ["H", "2i", 0.3264, 0.1016, 0.3668], ["H", "2i", 0.3419, 0.1599, 0.6286], ["H", "2i", 0.3528, 0.1791, 0.8707], ["H", "2i", 0.4368, 0.895, 0.8898], ["S", "2i", 0.3777, 0.5123, 0.2152], ["O", "2i", 0.0175, 0.7351, 0.9102], ["O", "2i", 0.146, 0.6983, 0.5776], ["O", "2i", 0.1713, 0.1988, 0.621], ["O", "2i", 0.2048, 0.7479, 0.1895], ["O", "2i", 0.305, 0.0342, 0.9], ["O", "2i", 0.3371, 0.3909, 0.3494], ["O", "2i", 0.3641, 0.3702, 0.1216], ["O", "2i", 0.3631, 0.9302, 0.3754], ["O", "2i", 0.3834, 0.4547, 0.7989]], "relaxed_in": "r²SCAN+U+rVV10 (U = 1 eV on Cr)", "starting_structure": "a calculated one from the Materials Project"}, "values": {"infrared_active_lines": 63, "strongest_line_cm-1": 3352, "its_intensity_km_per_mol": 3078, "total_intensity_km_per_mol": 22218, "highest_polar_longitudinal_frequency_cm-1": 3659, "lines": [{"frequency_cm-1": 58, "symmetry": "Au", "relative_intensity": 0, "raman_active": false, "kinetic_energy": "O 65%, Cr 30%"}, {"frequency_cm-1": 65, "symmetry": "Ag", "relative_intensity": null, "raman_active": true, "kinetic_energy": "O 80%, S 15%"}, {"frequency_cm-1": 70, "symmetry": "Au", "relative_intensity": 0, "raman_active": false, "kinetic_energy": "O 80%, Cr 15%", "motion": "shifts H₂O groups"}, {"frequency_cm-1": 80, "symmetry": "Au", "relative_intensity": 0, "raman_active": false, "kinetic_energy": "O 73%, Cr 20%", "motion": "shifts H₂O groups"}, {"frequency_cm-1": 82, "symmetry": "Ag", "relative_intensity": null, "raman_active": true, "kinetic_energy": "O 80%"}, {"frequency_cm-1": 86, "symmetry": "Ag", "relative_intensity": null, "raman_active": true, "kinetic_energy": "O 79%, S 17%"}, {"frequency_cm-1": 100, "symmetry": "Au", "relative_intensity": 0, "raman_active": false, "kinetic_energy": "O 68%, Cr 21%"}, {"frequency_cm-1": 102, "symmetry": "Ag", "relative_intensity": null, "raman_active": true, "kinetic_energy": "O 87%", "motion": "shifts H₂O groups"}, {"frequency_cm-1": 108, "symmetry": "Ag", "relative_intensity": null, "raman_active": true, "kinetic_energy": "O 90%", "motion": "shifts H₂O groups"}, {"frequency_cm-1": 112, "symmetry": "Au", "relative_intensity": 0, "raman_active": false, "kinetic_energy": "O 74%, Cr 23%"}, {"frequency_cm-1": 113, "symmetry": "Ag", "relative_intensity": null, "raman_active": true, "kinetic_energy": "O 89%", "motion": "shifts H₂O groups"}, {"frequency_cm-1": 126, "symmetry": "Au", "relative_intensity": 0, "raman_active": false, "kinetic_energy": "O 67%, Cr 24%"}, {"frequency_cm-1": 129, "symmetry": "Ag", "relative_intensity": null, "raman_active": true, "kinetic_energy": "O 87%", "motion": "shifts H₂O groups"}, {"frequency_cm-1": 140, "symmetry": "Ag", "relative_intensity": null, "raman_active": true, "kinetic_energy": "O 90%"}, {"frequency_cm-1": 141, "symmetry": "Au", "relative_intensity": 3, "raman_active": false, "kinetic_energy": "Cr 47%, O 44%"}, {"frequency_cm-1": 144, "symmetry": "Au", "relative_intensity": 0, "raman_active": false, "kinetic_energy": "O 87%", "motion": "turns SO₄ groups"}, {"frequency_cm-1": 153, "symmetry": "Au", "relative_intensity": 0, "raman_active": false, "kinetic_energy": "O 74%, Cr 17%"}, {"frequency_cm-1": 154, "symmetry": "Ag", "relative_intensity": null, "raman_active": true, "kinetic_energy": "O 90%"}, {"frequency_cm-1": 159, "symmetry": "Au", "relative_intensity": 3, "raman_active": false, "kinetic_energy": "Cr 52%, O 37%"}, {"frequency_cm-1": 169, "symmetry": "Au", "relative_intensity": 0, "raman_active": false, "kinetic_energy": "O 65%, Cr 26%", "motion": "shifts H₂O groups"}, {"frequency_cm-1": 170, "symmetry": "Ag", "relative_intensity": null, "raman_active": true, "kinetic_energy": "O 87%", "motion": "shifts H₂O groups"}, {"frequency_cm-1": 179, "symmetry": "Au", "relative_intensity": 2, "raman_active": false, "kinetic_energy": "O 48%, Cr 47%"}, {"frequency_cm-1": 179, "symmetry": "Ag", "relative_intensity": null, "raman_active": true, "kinetic_energy": "O 96%", "motion": "turns SO₄ groups"}, {"frequency_cm-1": 197, "symmetry": "Au", "relative_intensity": 2, "raman_active": false, "kinetic_energy": "O 79%", "motion": "shifts H₂O groups"}, {"frequency_cm-1": 197, "symmetry": "Ag", "relative_intensity": null, "raman_active": true, "kinetic_energy": "O 91%", "motion": "shifts H₂O groups"}, {"frequency_cm-1": 199, "symmetry": "Au", "relative_intensity": 0, "raman_active": false, "kinetic_energy": "O 78%, Cr 17%"}, {"frequency_cm-1": 212, "symmetry": "Ag", "relative_intensity": null, "raman_active": true, "kinetic_energy": "O 87%", "motion": "shifts H₂O groups"}, {"frequency_cm-1": 218, "symmetry": "Au", "relative_intensity": 0, "raman_active": false, "kinetic_energy": "O 72%, Cr 19%", "motion": "shifts H₂O groups"}, {"frequency_cm-1": 230, "symmetry": "Ag", "relative_intensity": null, "raman_active": true, "kinetic_energy": "O 86%", "motion": "shifts H₂O groups"}, {"frequency_cm-1": 230, "symmetry": "Au", "relative_intensity": 2, "raman_active": false, "kinetic_energy": "O 82%", "motion": "shifts H₂O groups"}, {"frequency_cm-1": 250, "symmetry": "Ag", "relative_intensity": null, "raman_active": true, "kinetic_energy": "O 89%", "motion": "shifts H₂O groups"}, {"frequency_cm-1": 251, "symmetry": "Au", "relative_intensity": 4, "raman_active": false, "kinetic_energy": "O 80%", "motion": "shifts H₂O groups"}, {"frequency_cm-1": 259, "symmetry": "Au", "relative_intensity": 3, "raman_active": false, "kinetic_energy": "O 83%", "motion": "shifts H₂O groups"}, {"frequency_cm-1": 266, "symmetry": "Ag", "relative_intensity": null, "raman_active": true, "kinetic_energy": "O 86%", "motion": "shifts H₂O groups"}, {"frequency_cm-1": 278, "symmetry": "Au", "relative_intensity": 2, "raman_active": false, "kinetic_energy": "O 84%", "motion": "shifts H₂O groups"}, {"frequency_cm-1": 281, "symmetry": "Ag", "relative_intensity": null, "raman_active": true, "kinetic_energy": "O 87%", "motion": "shifts H₂O groups"}, {"frequency_cm-1": 285, "symmetry": "Au", "relative_intensity": 0, "raman_active": false, "kinetic_energy": "O 85%", "motion": "shifts H₂O groups"}, {"frequency_cm-1": 380, "symmetry": "Ag", "relative_intensity": null, "raman_active": true, "kinetic_energy": "O 90%", "motion": "shifts H₂O groups"}, {"frequency_cm-1": 395, "symmetry": "Ag", "relative_intensity": null, "raman_active": true, "kinetic_energy": "O 91%", "motion": "shifts H₂O groups"}, {"frequency_cm-1": 423, "symmetry": "Ag", "relative_intensity": null, "raman_active": true, "kinetic_energy": "O 90%", "motion": "shifts H₂O groups"}, {"frequency_cm-1": 433, "symmetry": "Au", "relative_intensity": 0, "raman_active": false, "kinetic_energy": "O 91%", "motion": "bends SO₄ groups"}, {"frequency_cm-1": 449, "symmetry": "Ag", "relative_intensity": null, "raman_active": true, "kinetic_energy": "O 92%", "motion": "bends SO₄ groups"}, {"frequency_cm-1": 451, "symmetry": "Au", "relative_intensity": 1, "raman_active": false, "kinetic_energy": "O 88%", "motion": "bends SO₄ groups"}, {"frequency_cm-1": 453, "symmetry": "Ag", "relative_intensity": null, "raman_active": true, "kinetic_energy": "O 93%"}, {"frequency_cm-1": 466, "symmetry": "Ag", "relative_intensity": null, "raman_active": true, "kinetic_energy": "O 92%"}, {"frequency_cm-1": 474, "symmetry": "Au", "relative_intensity": 4, "raman_active": false, "kinetic_energy": "O 46%, H 29%, Cr 25%", "motion": "stretches Cr–O"}, {"frequency_cm-1": 476, "symmetry": "Au", "relative_intensity": 2, "raman_active": false, "kinetic_energy": "O 54%, Cr 30%, H 17%", "motion": "stretches Cr–O"}, {"frequency_cm-1": 484, "symmetry": "Au", "relative_intensity": 3, "raman_active": false, "kinetic_energy": "O 58%, Cr 30%", "motion": "shifts H₂O groups"}, {"frequency_cm-1": 503, "symmetry": "Au", "relative_intensity": 5, "raman_active": false, "kinetic_energy": "H 56%, O 30%"}, {"frequency_cm-1": 519, "symmetry": "Ag", "relative_intensity": null, "raman_active": true, "kinetic_energy": "H 91%", "motion": "turns H₂O groups"}, {"frequency_cm-1": 519, "symmetry": "Au", "relative_intensity": 1, "raman_active": false, "kinetic_energy": "O 55%, Cr 27%, H 17%", "motion": "shifts H₂O groups"}, {"frequency_cm-1": 534, "symmetry": "Au", "relative_intensity": 6, "raman_active": false, "kinetic_energy": "H 87%", "motion": "turns H₂O groups"}, {"frequency_cm-1": 542, "symmetry": "Ag", "relative_intensity": null, "raman_active": true, "kinetic_energy": "H 85%", "motion": "turns H₂O groups"}, {"frequency_cm-1": 551, "symmetry": "Au", "relative_intensity": 3, "raman_active": false, "kinetic_energy": "H 84%", "motion": "turns H₂O groups"}, {"frequency_cm-1": 553, "symmetry": "Ag", "relative_intensity": null, "raman_active": true, "kinetic_energy": "H 79%, O 16%", "motion": "turns H₂O groups"}, {"frequency_cm-1": 573, "symmetry": "Au", "relative_intensity": 6, "raman_active": false, "kinetic_energy": "H 77%, O 18%", "motion": "turns H₂O groups"}, {"frequency_cm-1": 584, "symmetry": "Au", "relative_intensity": 1, "raman_active": false, "kinetic_energy": "O 48%, H 38%", "motion": "bends SO₄ groups"}, {"frequency_cm-1": 591, "symmetry": "Ag", "relative_intensity": null, "raman_active": true, "kinetic_energy": "O 62%, H 21%, S 17%", "motion": "bends SO₄ groups"}, {"frequency_cm-1": 600, "symmetry": "Ag", "relative_intensity": null, "raman_active": true, "kinetic_energy": "O 67%, S 20%", "motion": "bends SO₄ groups"}, {"frequency_cm-1": 600, "symmetry": "Au", "relative_intensity": 10, "raman_active": false, "kinetic_energy": "O 56%, H 25%, S 18%", "motion": "bends SO₄ groups"}, {"frequency_cm-1": 615, "symmetry": "Au", "relative_intensity": 6, "raman_active": false, "kinetic_energy": "O 68%, S 17%", "motion": "bends SO₄ groups"}, {"frequency_cm-1": 618, "symmetry": "Ag", "relative_intensity": null, "raman_active": true, "kinetic_energy": "O 59%, H 25%, S 16%", "motion": "bends SO₄ groups"}, {"frequency_cm-1": 632, "symmetry": "Ag", "relative_intensity": null, "raman_active": true, "kinetic_energy": "H 88%", "motion": "turns H₂O groups"}, {"frequency_cm-1": 636, "symmetry": "Au", "relative_intensity": 8, "raman_active": false, "kinetic_energy": "H 57%, O 34%", "motion": "turns H₂O groups"}, {"frequency_cm-1": 644, "symmetry": "Au", "relative_intensity": 2, "raman_active": false, "kinetic_energy": "H 85%", "motion": "turns H₂O groups"}, {"frequency_cm-1": 661, "symmetry": "Ag", "relative_intensity": null, "raman_active": true, "kinetic_energy": "H 91%", "motion": "turns H₂O groups"}, {"frequency_cm-1": 672, "symmetry": "Ag", "relative_intensity": null, "raman_active": true, "kinetic_energy": "H 92%", "motion": "turns H₂O groups"}, {"frequency_cm-1": 682, "symmetry": "Au", "relative_intensity": 3, "raman_active": false, "kinetic_energy": "H 94%", "motion": "turns H₂O groups"}, {"frequency_cm-1": 698, "symmetry": "Ag", "relative_intensity": null, "raman_active": true, "kinetic_energy": "H 88%", "motion": "turns H₂O groups"}, {"frequency_cm-1": 711, "symmetry": "Au", "relative_intensity": 9, "raman_active": false, "kinetic_energy": "H 89%", "motion": "turns H₂O groups"}, {"frequency_cm-1": 720, "symmetry": "Ag", "relative_intensity": null, "raman_active": true, "kinetic_energy": "H 88%", "motion": "turns H₂O groups"}, {"frequency_cm-1": 735, "symmetry": "Ag", "relative_intensity": null, "raman_active": true, "kinetic_energy": "H 94%", "motion": "turns H₂O groups"}, {"frequency_cm-1": 746, "symmetry": "Au", "relative_intensity": 6, "raman_active": false, "kinetic_energy": "H 93%", "motion": "turns H₂O groups"}, {"frequency_cm-1": 752, "symmetry": "Ag", "relative_intensity": null, "raman_active": true, "kinetic_energy": "H 91%", "motion": "turns H₂O groups"}, {"frequency_cm-1": 761, "symmetry": "Au", "relative_intensity": 10, "raman_active": false, "kinetic_energy": "H 92%", "motion": "turns H₂O groups"}, {"frequency_cm-1": 771, "symmetry": "Au", "relative_intensity": 1, "raman_active": false, "kinetic_energy": "H 92%", "motion": "turns H₂O groups"}, {"frequency_cm-1": 784, "symmetry": "Ag", "relative_intensity": null, "raman_active": true, "kinetic_energy": "H 92%", "motion": "turns H₂O groups"}, {"frequency_cm-1": 814, "symmetry": "Ag", "relative_intensity": null, "raman_active": true, "kinetic_energy": "H 92%", "motion": "turns H₂O groups"}, {"frequency_cm-1": 824, "symmetry": "Au", "relative_intensity": 3, "raman_active": false, "kinetic_energy": "H 93%", "motion": "turns H₂O groups"}, {"frequency_cm-1": 863, "symmetry": "Au", "relative_intensity": 3, "raman_active": false, "kinetic_energy": "H 93%", "motion": "turns H₂O groups"}, {"frequency_cm-1": 874, "symmetry": "Ag", "relative_intensity": null, "raman_active": true, "kinetic_energy": "H 92%", "motion": "turns H₂O groups"}, {"frequency_cm-1": 905, "symmetry": "Ag", "relative_intensity": null, "raman_active": true, "kinetic_energy": "H 93%", "motion": "turns H₂O groups"}, {"frequency_cm-1": 924, "symmetry": "Au", "relative_intensity": 5, "raman_active": false, "kinetic_energy": "H 92%", "motion": "turns H₂O groups"}, {"frequency_cm-1": 959, "symmetry": "Ag", "relative_intensity": null, "raman_active": true, "kinetic_energy": "H 82%, O 16%", "motion": "turns H₂O groups"}, {"frequency_cm-1": 964, "symmetry": "Au", "relative_intensity": 9, "raman_active": false, "kinetic_energy": "H 60%, O 37%", "motion": "turns H₂O groups"}, {"frequency_cm-1": 973, "symmetry": "Ag", "relative_intensity": null, "raman_active": true, "kinetic_energy": "O 88%", "motion": "stretches S–O symmetrically"}, {"frequency_cm-1": 974, "symmetry": "Au", "relative_intensity": 2, "raman_active": false, "kinetic_energy": "O 67%, H 33%", "motion": "stretches S–O symmetrically"}, {"frequency_cm-1": 1054, "symmetry": "Ag", "relative_intensity": null, "raman_active": true, "kinetic_energy": "O 52%, S 41%", "motion": "stretches S–O antisymmetrically"}, {"frequency_cm-1": 1056, "symmetry": "Au", "relative_intensity": 30, "raman_active": false, "kinetic_energy": "O 53%, S 42%", "motion": "stretches S–O antisymmetrically"}, {"frequency_cm-1": 1100, "symmetry": "Au", "relative_intensity": 27, "raman_active": false, "kinetic_energy": "O 53%, S 44%", "motion": "stretches S–O antisymmetrically"}, {"frequency_cm-1": 1104, "symmetry": "Ag", "relative_intensity": null, "raman_active": true, "kinetic_energy": "O 52%, S 45%", "motion": "stretches S–O antisymmetrically"}, {"frequency_cm-1": 1107, "symmetry": "Au", "relative_intensity": 25, "raman_active": false, "kinetic_energy": "O 53%, S 44%", "motion": "stretches S–O antisymmetrically"}, {"frequency_cm-1": 1152, "symmetry": "Ag", "relative_intensity": null, "raman_active": true, "kinetic_energy": "O 53%, S 44%", "motion": "stretches S–O antisymmetrically"}, {"frequency_cm-1": 1611, "symmetry": "Au", "relative_intensity": 5, "raman_active": false, "kinetic_energy": "H 93%", "motion": "bends H₂O groups"}, {"frequency_cm-1": 1620, "symmetry": "Ag", "relative_intensity": null, "raman_active": true, "kinetic_energy": "H 93%", "motion": "bends H₂O groups"}, {"frequency_cm-1": 1633, "symmetry": "Au", "relative_intensity": 0, "raman_active": false, "kinetic_energy": "H 93%", "motion": "bends H₂O groups"}, {"frequency_cm-1": 1636, "symmetry": "Ag", "relative_intensity": null, "raman_active": true, "kinetic_energy": "H 93%", "motion": "bends H₂O groups"}, {"frequency_cm-1": 1637, "symmetry": "Au", "relative_intensity": 3, "raman_active": false, "kinetic_energy": "H 93%", "motion": "bends H₂O groups"}, {"frequency_cm-1": 1644, "symmetry": "Ag", "relative_intensity": null, "raman_active": true, "kinetic_energy": "H 93%", "motion": "bends H₂O groups"}, {"frequency_cm-1": 1650, "symmetry": "Ag", "relative_intensity": null, "raman_active": true, "kinetic_energy": "H 94%", "motion": "bends H₂O groups"}, {"frequency_cm-1": 1658, "symmetry": "Au", "relative_intensity": 1, "raman_active": false, "kinetic_energy": "H 94%", "motion": "bends H₂O groups"}, {"frequency_cm-1": 1686, "symmetry": "Ag", "relative_intensity": null, "raman_active": true, "kinetic_energy": "H 93%", "motion": "bends H₂O groups"}, {"frequency_cm-1": 1687, "symmetry": "Au", "relative_intensity": 3, "raman_active": false, "kinetic_energy": "H 94%", "motion": "bends H₂O groups"}, {"frequency_cm-1": 3180, "symmetry": "Ag", "relative_intensity": null, "raman_active": true, "kinetic_energy": "H 94%", "motion": "stretches O–H"}, {"frequency_cm-1": 3183, "symmetry": "Au", "relative_intensity": 65, "raman_active": false, "kinetic_energy": "H 94%", "motion": "stretches O–H"}, {"frequency_cm-1": 3274, "symmetry": "Ag", "relative_intensity": null, "raman_active": true, "kinetic_energy": "H 94%", "motion": "stretches O–H"}, {"frequency_cm-1": 3277, "symmetry": "Au", "relative_intensity": 72, "raman_active": false, "kinetic_energy": "H 94%", "motion": "stretches O–H"}, {"frequency_cm-1": 3310, "symmetry": "Ag", "relative_intensity": null, "raman_active": true, "kinetic_energy": "H 94%", "motion": "stretches O–H"}, {"frequency_cm-1": 3316, "symmetry": "Au", "relative_intensity": 65, "raman_active": false, "kinetic_energy": "H 95%", "motion": "stretches O–H"}, {"frequency_cm-1": 3327, "symmetry": "Ag", "relative_intensity": null, "raman_active": true, "kinetic_energy": "H 94%", "motion": "stretches O–H"}, {"frequency_cm-1": 3327, "symmetry": "Au", "relative_intensity": 32, "raman_active": false, "kinetic_energy": "H 94%", "motion": "stretches O–H"}, {"frequency_cm-1": 3352, "symmetry": "Au", "relative_intensity": 100, "raman_active": false, "kinetic_energy": "H 94%", "motion": "stretches O–H"}, {"frequency_cm-1": 3355, "symmetry": "Ag", "relative_intensity": null, "raman_active": true, "kinetic_energy": "H 92%", "motion": "stretches O–H"}, {"frequency_cm-1": 3377, "symmetry": "Au", "relative_intensity": 44, "raman_active": false, "kinetic_energy": "H 93%", "motion": "stretches O–H"}, {"frequency_cm-1": 3394, "symmetry": "Ag", "relative_intensity": null, "raman_active": true, "kinetic_energy": "H 95%", "motion": "stretches O–H"}, {"frequency_cm-1": 3434, "symmetry": "Au", "relative_intensity": 23, "raman_active": false, "kinetic_energy": "H 94%", "motion": "stretches O–H"}, {"frequency_cm-1": 3435, "symmetry": "Ag", "relative_intensity": null, "raman_active": true, "kinetic_energy": "H 94%", "motion": "stretches O–H"}, {"frequency_cm-1": 3518, "symmetry": "Ag", "relative_intensity": null, "raman_active": true, "kinetic_energy": "H 94%", "motion": "stretches O–H"}, {"frequency_cm-1": 3520, "symmetry": "Au", "relative_intensity": 48, "raman_active": false, "kinetic_energy": "H 94%", "motion": "stretches O–H"}, {"frequency_cm-1": 3552, "symmetry": "Au", "relative_intensity": 22, "raman_active": false, "kinetic_energy": "H 94%", "motion": "stretches O–H"}, {"frequency_cm-1": 3556, "symmetry": "Ag", "relative_intensity": null, "raman_active": true, "kinetic_energy": "H 94%", "motion": "stretches O–H"}, {"frequency_cm-1": 3645, "symmetry": "Au", "relative_intensity": 22, "raman_active": false, "kinetic_energy": "H 94%", "motion": "stretches O–H"}, {"frequency_cm-1": 3654, "symmetry": "Ag", "relative_intensity": null, "raman_active": true, "kinetic_energy": "H 94%", "motion": "stretches O–H"}]}, "ground_state": {"method": "r²SCAN+U+rVV10", "program": "dft", "energy_above_hull_meV_per_atom": 45, "magnetic_order": "ferromagnetic", "kind_of_order_is_decided_in_this_method": false}, "notes_on_the_results": {"notes": ["The Born charges, as means over directions and each element's atoms, are 2.08 for Cr, 0.63 for H, 3.52 for S and −1.32 for O. A line's dipole needn't follow from the mean Born charges, since their principal values run from 0.22 to 1.50 for H and from −2.58 to −0.70 for O.", "The remaining notes are on the crystal's structure and ground state.", "The magnetic order is undecided, since the lowest states are too close to rank with confidence."]}, "run_times": {"this_property": ["r²SCAN+U+rVV10 finite-difference Γ-point phonons with their ground state (42 atoms, 48 k-points, spin-polarised): 67 min on 16 vCPUs (Intel Xeon).", "r²SCAN+U+rVV10 single point with Berry-phase polarisation, 127 runs (42 atoms, 75 k-points, spin-polarised): 24 to 82 s each on 16 vCPUs, summing to 1.8 h.", "HSE06 single point (42 atoms, 18 k-points, spin-polarised): 7.7 min on 16 vCPUs (Intel Xeon).", "HSE06 DFPT permittivity and Born charges with their ground state (42 atoms, 18 k-points, further k-points of its own for the field's response, spin-polarised): 12 min on 32 vCPUs (Intel Xeon).", "Together these used 55 vCPU-hours."]}}